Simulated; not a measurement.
{"formula": "Ba2Ca2BiSbS", "space_group": "I4mm", "property": "refractive index and optical absorption", "method": {"name": "r²SCAN with spin–orbit coupling, by independent particles, with the shift that would give HSE06's gap without the coupling, and without excitons, local fields or phonons", "program": "dft", "known_error": "In our tests it missed 15 measured gaps of compounds of Tl, Pb or Bi by 0.4 eV on average, mostly too low, and eight refractive indices were 4% too high."}, "notes": ["Each transition is smeared by 0.1 eV, which limits how well an onset is placed.", "The remaining notes are on the crystal's structure and ground state.", "The ground state's two gaps alone don't show whether spin–orbit coupling has inverted the bands.", "Without spin–orbit coupling, the gap in r²SCAN+rVV10 of a compound of Pb, Bi or Po can be far wider than the real one, as it is in PbTe and Bi₂Te₃.", "With spin–orbit coupling a gap in r²SCAN+rVV10 is usually too narrow, unless the bands are inverted, so it needn't be nearer the real one than the gap without."], "caution": "Some of these results are doubtful; see the notes after them.", "structure": {"cell": {"a": 5.241, "c": 18.062}, "sites": [["Ba", "2a", 0, 0, 0], ["Ba", "2a", 0, 0, 0.3472], ["Ca", "4b", 0, 0.5, 0.1715], ["Bi", "2a", 0, 0, 0.8003], ["Sb", "2a", 0, 0, 0.5471], ["S", "2a", 0, 0, 0.1733]], "relaxed_in": "r²SCAN+rVV10", "starting_structure": "a calculated one from the Open Quantum Materials Database"}, "values": {"refractive_index_at_long_wavelengths": 3.05, "electronic_permittivity": 9.31, "refractive_index_at_589_nm": 3.6, "refractive_index_at_589_nm_by_polarisation": {"across c": 3.52, "along c": 3.79}, "birefringence_at_long_wavelengths": 0.242, "birefringence_at_589_nm": 0.265, "abbe_number": null, "onset_of_direct_absorption_at_1_per_μm_eV": 0.69, "onset_above_band_gap_eV": 0.08, "onset_of_direct_absorption_at_10_per_μm_eV": 1.81, "direct_absorption_at_589_nm_per_μm": 23, "efficiency_of_an_ideal_solar_cell_0.5_μm_thick_by_direct_absorption_percent": 17.9}, "ground_state": {"method": "r²SCAN+rVV10", "program": "dft", "energy_above_hull_meV_per_atom": 0, "magnetic_order": "none"}, "notes_on_the_results": {"notes": ["Every transition is moved up by 0.19 eV, which without the coupling would make the least direct gap 1.02 eV, as in HSE06. The coupling narrows r²SCAN's least direct gap by 0.41 eV, to 0.42 eV, which the shift makes 0.61 eV. It narrows r²SCAN's band gap by 0.41 eV, and the same change turns the 1.02 eV in HSE06 into 0.61 eV.", "Some polarisation reaches 1 per μm at 0.65 eV, and at 1.31 eV all of them do, a spread of 0.66 eV. By axis, it is first reached at 0.65 eV across c and 1.31 eV along c.", "Up to 8 eV, the mean ε₂, smoothed, has a peak of 9.5 at 4.1 eV.", "Light of 589 nm lies above the direct gap, so the index there is the real part of a complex one, which we haven't tested and which can change fast with the wavelength. The mean index doesn't rise from 656 nm to 486, where it is 3.64 and 3.11, so it has no Abbe number.", "Sunlight (AM1.5G) offers 61.7 mA/cm² above the band gap of 0.61 eV, of which a film 500 nm thick on a mirror, with no reflection at its front, absorbs 56.9. With only the radiative loss of a perfect absorber with that gap, a film's efficiency would be 17.9%.", "Without the coupling, by the same functional and shift, absorption would reach 1 per μm at 1.05 eV, which is 0.03 eV above its band gap of 1.02 eV; the spread between polarisations would be 0.55 eV; at 589 nm the absorption would be 13 per μm and the index 3.80; a film's efficiency would be 30.1%.", "The coupling could be strong enough here to have inverted the bands, which this crystal's symmetry wouldn't show. If it has, this isn't an ordinary insulator's spectrum."]}, "run_times": {"this_property": ["r²SCAN single point, 2 runs (7 atoms): 7 s (36 k-points) and 15 s (147 k-points) on 4 vCPUs (AMD EPYC).", "r²SCAN single point with band energies, 2 runs (7 atoms, 100 k-points): 15 s (bands at 10 k-points) and 25 s (bands at 61 k-points) on 4 vCPUs (AMD EPYC).", "HSE06 single point with band energies (7 atoms, 75 k-points, bands at 3 k-points): 30 s on 16 vCPUs (AMD EPYC).", "r²SCAN+SOC single point with band energies (7 atoms, 75 k-points, with a search for the band edges over many further k-points): 15 s on 16 vCPUs (AMD EPYC).", "r²SCAN+SOC ground state and band symmetries (7 atoms, 6×6×6 k-mesh): 37 s on 16 vCPUs (AMD EPYC).", "r²SCAN+SOC single point with independent-particle optics (7 atoms, 147 k-points, 9,408-point k-mesh for the optics, 126 empty bands): 22 min on 32 vCPUs (AMD EPYC).", "r²SCAN single point with independent-particle optics (7 atoms, 147 k-points, 9,408-point k-mesh for the optics, 63 empty bands): 4.2 min on 16 vCPUs (AMD EPYC).", "r²SCAN single point with independent-particle optics (7 atoms, 147 k-points, 63 empty bands): 2.5 min on 4 vCPUs (AMD EPYC).", "Together these used 13 vCPU-hours."]}}